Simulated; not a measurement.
{"material": "amorphous SiO₂/largely crystalline HfO₂ with an oxide layer of 50% Ce and 50% Ga", "family": "dipole layers between amorphous silica and largely crystalline hafnia", "design": {"dopant": "Ce", "codopant": "Ga", "share": 50}, "added_cations_1e14_per_cm2": {"Ce": 3.63, "Ga": 3.63}, "method": "Learned potentials made this structure. NEP89 quenched the two films, and PET-MAD relaxed them, and then, with every mass set to 25 u, melted the middle of the stack at 5000 K, held it at 3200 K for 4.5 ps, cooled it to 1400 K in 9 ps and then to 100 K, and relaxed it. r²SCAN at 500 eV (PAW, Γ point, dipole correction) then relaxed it for up to 12 steps, towards 0.12 eV/Å. Atoms tagged 0 stayed where the potentials put them, and those tagged 2 moved as one body. The undoped stacks' and crystalline oxides' values were calculated beforehand in the DFT code, with the same PAW files. A threshold shift is the vacuum step of a blank, which is the same stack with a layer of HfO₂, less this stack's.", "check_against_measurements": "This method missed its check: for six elements, differences between mean shifts were 0.32 V off, where 0.25 was allowed and predicting no change gives 0.44. That supports a large change's direction, and not its size. The other quantities are unchecked. No measured shift was compared for Ce. No measured shift was compared for Ga.", "limits": "There is no silicon channel, gate metal or fixed charge, and the layer was put at the interface by hand. The potentials have no explicit long-range electrostatics. PET-MAD's energies favour large dipoles more than r²SCAN's do, so it probably exaggerates differences between layers. The slab's free faces can set its gap. The melt's height is fixed by an assumed volume for each oxide, which the added thickness mostly repeats.", "note": "This is one small glass. Its step scatters from glass to glass by 0.6 to 1.2 V, depending on the layer, so only the mean of many is a prediction. A state's shares are as the DFT code divides it among the atoms, and another division would give other shares.", "zero_of_the_shifts": "The blank only adds HfO₂ to HfO₂, which should shift nothing, yet its vacuum step lies 0.26 ± 0.05 V from that of the stack with no layer, for an unknown cause. So the zero of these shifts is unsure by about that much, and those from the blank were mostly more negative than the measured ones. This layer's mean shift is negative from the blank and positive from the stack with no layer, so the calculation doesn't show which way it moves a threshold.", "threshold_shift_of_all_cells_V": {"mean": -0.253, "standard_error": 0.059, "cells": 126, "mean_from_the_stack_with_no_layer": 0.024}, "r2SCAN": {"vacuum_step_hafnia_less_silica_eV": -0.547, "slab_gap_eV": 1.555, "highest_filled_state_shares": {"O": 0.95, "Si": 0.01, "Hf": 0.02, "Ga": 0.01, "Ce": 0.01}, "lowest_empty_state_shares": {"O": 0.03, "Si": 0.0, "Hf": 0.0, "Ga": 0.0, "Ce": 0.97}, "threshold_shift_V": 0.093, "largest_force_left_eV_per_angstrom": 0.092, "dopants": {"Ce": {"effective_coordination_number": 4.27, "oxygen_bond_angstrom": 2.154, "share_of_its_oxygens_on_Si": 0.32, "share_of_its_oxygens_on_Hf": 0.74}, "Ga": {"effective_coordination_number": 4.16, "oxygen_bond_angstrom": 1.867, "share_of_its_oxygens_on_Si": 0.29, "share_of_its_oxygens_on_Hf": 0.57}}, "Si_O_Si_bridges": 39, "oxygens_on_one_Si": 18, "O_O_bonds": 0}, "structure_from_the_learned_potentials": {"cell_angstrom": [10.5, 10.5, 29.0], "elements": "O O Si Si Si O O O Si O O Si O O Si O Si O Si Si O O O O O Si O Si O O O O Si O Si Si O O Si O O O O Si O O O O O O Si O O Si O O O O O O Si O Si O Si Si O O O Si Si O O O O O O O Hf O O Hf O Hf O Hf Hf O Hf O Hf Hf O O Hf O O O Hf O O O O O O Hf O O Hf O O Hf O O Hf O Hf O Hf O Hf Hf Hf O Hf O Hf O O O Hf O O O O O O O O O Hf O O Hf Ga O O O Ce Ga Ga O O O Ce O O Ga O O Ce O O O O Ce", "tags": "1110001110011001101110100001111000000010001001111010111100111110101110002211112111212211122112112221222112211121111121111221221112121211221111121111111111111111111111", "positions_angstrom": [[5.508, 8.104, 9.432], [7.387, 4.23, 11.344], [2.273, 2.866, 11.456], [5.177, 0.056, 6.753], [10.236, 8.836, 7.139], [8.065, 0.122, 8.452], [6.958, 6.499, 14.163], [1.048, 0.291, 10.201], [6.573, 2.878, 11.062], [1.141, 4.42, 7.532], [4.697, 5.555, 5.572], [4.378, 4.257, 15.616], [9.614, 3.513, 17.984], [2.021, 5.082, 5.168], [1.091, 3.98, 5.966], [7.745, 1.93, 10.359], [6.006, 7.139, 13.053], [6.965, 6.523, 6.716], [7.801, 0.346, 10.037], [4.818, 4.496, 9.347], [1.207, 6.335, 9.353], [5.476, 10.496, 8.316], [7.813, 6.754, 9.13], [4.266, 1.364, 6.354], [8.49, 2.088, 6.723], [3.159, 6.142, 5.698], [2.283, 10.496, 5.382], [5.152, 9.642, 9.597], [2.048, 1.926, 12.771], [2.987, 1.962, 10.299], [3.439, 3.968, 11.81], [9.384, 10.019, 6.343], [2.674, 8.983, 5.896], [4.204, 9.258, 6.474], [2.622, 1.268, 6.366], [8.585, 3.684, 6.379], [8.774, 4.814, 7.56], [2.877, 6.382, 7.285], [2.45, 0.67, 9.522], [6.706, 0.15, 6.147], [2.934, 7.616, 5.014], [1.292, 8.655, 6.728], [0.571, 8.459, 11.228], [8.154, 0.487, 6.874], [1.854, 2.555, 5.788], [9.021, 10.135, 10.811], [3.221, 4.583, 9.131], [0.649, 2.355, 16.088], [5.376, 3.111, 10.002], [9.471, 7.399, 6.946], [8.11, 5.627, 14.879], [7.084, 4.106, 5.789], [5.409, 5.719, 10.196], [0.508, 3.702, 17.031], [6.309, 10.266, 10.636], [4.703, 6.181, 12.849], [10.009, 3.853, 5.533], [5.543, 4.683, 7.936], [5.632, 8.604, 13.661], [6.78, 7.333, 11.613], [6.466, 6.928, 10.073], [10.019, 5.939, 11.986], [10.471, 9.577, 10.265], [2.164, 1.002, 7.926], [3.422, 5.196, 12.876], [2.068, 5.464, 8.349], [9.688, 0.224, 18.309], [3.592, 9.995, 9.926], [6.183, 2.127, 12.464], [8.352, 6.4, 7.578], [6.032, 5.204, 6.462], [10.206, 9.215, 8.719], [9.277, 3.51, 22.341], [1.771, 10.371, 21.722], [9.562, 1.923, 20.266], [2.897, 8.394, 20.219], [8.125, 1.678, 16.059], [3.928, 3.292, 16.932], [3.214, 8.771, 22.171], [7.712, 7.038, 18.854], [7.604, 4.584, 20.354], [8.287, 1.758, 17.981], [9.856, 8.855, 23.986], [5.802, 3.974, 21.109], [1.802, 1.776, 23.647], [2.983, 1.735, 21.984], [0.491, 2.026, 14.018], [7.333, 7.018, 21.544], [7.204, 2.399, 14.406], [4.031, 3.553, 22.137], [8.588, 1.592, 22.137], [0.43, 0.22, 20.086], [1.876, 10.325, 18.624], [6.712, 4.927, 22.882], [6.013, 0.05, 20.924], [5.558, 5.741, 18.7], [9.668, 7.205, 22.1], [7.114, 7.918, 23.912], [5.839, 6.791, 22.961], [2.485, 5.298, 20.124], [9.782, 10.346, 21.846], [1.407, 3.727, 21.848], [1.883, 8.823, 23.801], [6.659, 2.093, 21.355], [4.309, 0.338, 17.212], [0.528, 7.097, 23.561], [1.625, 6.986, 21.862], [4.525, 3.47, 19.525], [6.028, 7.431, 19.914], [0.785, 5.024, 16.199], [1.794, 5.202, 23.87], [5.03, 1.964, 18.27], [7.718, 5.424, 16.421], [1.326, 7.284, 14.475], [7.458, 5.078, 18.301], [4.301, 0.748, 19.881], [8.622, 5.414, 22.102], [3.163, 9.652, 13.133], [0.494, 3.536, 20.006], [10.24, 8.734, 16.693], [1.094, 6.883, 19.778], [2.925, 5.347, 22.162], [0.414, 3.559, 23.542], [2.266, 6.671, 18.032], [8.284, 8.714, 22.507], [9.798, 1.594, 23.829], [9.027, 8.512, 18.364], [10.249, 5.337, 20.446], [7.495, 9.121, 16.991], [7.281, 0.008, 22.505], [3.611, 5.008, 18.285], [9.818, 5.385, 23.882], [10.498, 8.701, 19.833], [5.298, 8.562, 21.724], [0.427, 4.002, 13.634], [4.951, 5.913, 21.171], [3.844, 6.938, 23.222], [4.21, 0.195, 22.409], [6.756, 3.177, 18.001], [7.426, 9.195, 20.264], [0.937, 7.047, 16.52], [5.079, 8.669, 18.596], [4.274, 5.653, 16.426], [0.59, 10.444, 23.435], [0.948, 6.7, 11.077], [9.52, 6.4, 14.841], [10.198, 6.784, 18.184], [5.723, 3.549, 15.066], [4.929, 0.076, 12.916], [0.402, 5.866, 13.707], [1.924, 8.985, 14.237], [3.349, 4.464, 14.339], [9.161, 1.963, 13.243], [1.704, 1.863, 20.324], [1.005, 10.49, 16.696], [8.185, 4.193, 14.096], [1.585, 3.716, 18.273], [3.571, 9.695, 18.99], [5.917, 0.634, 14.673], [0.845, 3.425, 10.928], [9.422, 3.85, 11.867], [6.685, 0.825, 18.83], [0.82, 0.025, 14.493], [2.323, 8.855, 16.122], [2.098, 6.053, 12.434], [5.678, 9.39, 16.383]]}, "structure_after_r2SCAN": {"cell_angstrom": [10.5, 10.5, 29.0], "elements": "O O Si Si Si O O O Si O O Si O O Si O Si O Si Si O O O O O Si O Si O O O O Si O Si Si O O Si O O O O Si O O O O O O Si O O Si O O O O O O Si O Si O Si Si O O O Si Si O O O O O O O Hf O O Hf O Hf O Hf Hf O Hf O Hf Hf O O Hf O O O Hf O O O O O O Hf O O Hf O O Hf O O Hf O Hf O Hf O Hf Hf Hf O Hf O Hf O O O Hf O O O O O O O O O Hf O O Hf Ga O O O Ce Ga Ga O O O Ce O O Ga O O Ce O O O O Ce", "tags": "1110001110011001101110100001111000000010001001111010111100111110101110002211112111212211122112112221222112211121111121111221221112121211221111121111111111111111111111", "positions_angstrom": [[5.518, 8.222, 9.584], [7.495, 4.429, 11.074], [2.208, 3.153, 11.436], [5.177, 0.056, 6.753], [10.236, 8.836, 7.139], [8.065, 0.122, 8.452], [6.826, 7.047, 14.288], [0.989, 0.471, 10.144], [6.691, 3.049, 10.986], [1.141, 4.42, 7.532], [4.697, 5.555, 5.572], [4.387, 4.663, 15.689], [9.704, 4.077, 18.073], [2.021, 5.082, 5.168], [1.091, 3.98, 5.966], [7.791, 2.026, 10.305], [6.01, 7.377, 12.946], [6.965, 6.523, 6.716], [7.829, 0.439, 10.024], [4.811, 4.547, 9.346], [1.252, 6.385, 9.355], [5.476, 10.496, 8.316], [7.801, 6.802, 9.101], [4.266, 1.364, 6.354], [8.49, 2.088, 6.723], [3.159, 6.142, 5.698], [2.283, 10.496, 5.382], [5.156, 9.766, 9.668], [1.896, 2.288, 12.777], [2.891, 2.152, 10.332], [3.406, 4.211, 11.837], [9.384, 10.019, 6.343], [2.674, 8.983, 5.896], [4.204, 9.258, 6.474], [2.622, 1.268, 6.366], [8.585, 3.684, 6.379], [8.774, 4.814, 7.56], [2.877, 6.382, 7.285], [2.433, 0.826, 9.552], [6.706, 0.15, 6.147], [2.934, 7.616, 5.014], [1.292, 8.655, 6.728], [0.741, 8.656, 11.17], [8.154, 0.487, 6.874], [1.854, 2.555, 5.788], [9.036, 10.209, 10.805], [3.218, 4.584, 9.121], [0.726, 2.933, 16.186], [5.38, 3.186, 10.044], [9.471, 7.399, 6.946], [8.044, 6.132, 14.868], [7.084, 4.106, 5.789], [5.357, 5.823, 10.145], [0.563, 4.3, 17.102], [6.326, 10.45, 10.642], [4.754, 6.352, 12.836], [10.009, 3.853, 5.533], [5.543, 4.683, 7.936], [5.564, 8.93, 13.08], [6.931, 7.261, 11.598], [6.482, 6.974, 10.072], [10.07, 6.338, 12.011], [10.493, 9.695, 10.23], [2.164, 1.002, 7.926], [3.428, 5.433, 12.916], [2.068, 5.464, 8.349], [9.771, 0.855, 18.42], [3.616, 10.203, 10.018], [6.333, 2.465, 12.475], [8.352, 6.4, 7.578], [6.032, 5.204, 6.462], [10.206, 9.215, 8.719], [9.36, 4.157, 22.438], [1.854, 11.018, 21.82], [9.634, 2.569, 20.365], [2.981, 9.031, 20.312], [8.156, 2.258, 16.173], [3.966, 3.79, 17.066], [3.296, 9.418, 22.268], [7.737, 7.676, 18.886], [7.637, 5.267, 20.405], [8.353, 2.38, 18.099], [9.938, 9.502, 24.083], [5.897, 4.606, 21.253], [1.885, 2.423, 23.745], [3.066, 2.382, 22.082], [0.484, 2.529, 14.126], [7.412, 7.669, 21.634], [7.253, 2.829, 14.461], [4.114, 4.2, 22.234], [8.671, 2.239, 22.234], [0.508, 0.873, 20.199], [1.963, 10.997, 18.724], [6.795, 5.574, 22.979], [6.108, 0.676, 21.025], [5.569, 6.429, 18.718], [9.751, 7.852, 22.197], [7.197, 8.565, 24.01], [5.922, 7.438, 23.058], [2.558, 5.923, 20.214], [9.865, 10.993, 21.943], [1.489, 4.374, 21.945], [1.966, 9.47, 23.898], [6.736, 2.74, 21.456], [4.436, 0.974, 17.31], [0.611, 7.744, 23.658], [1.708, 7.634, 21.96], [4.618, 4.142, 19.632], [6.09, 8.04, 20.026], [0.742, 5.637, 16.255], [1.877, 5.849, 23.968], [5.109, 2.616, 18.421], [7.764, 5.916, 16.439], [1.329, 7.808, 14.553], [7.451, 5.723, 18.342], [4.359, 1.402, 20.004], [8.704, 6.062, 22.199], [3.264, 10.295, 13.519], [0.583, 4.184, 20.092], [10.265, 9.302, 16.808], [1.18, 7.512, 19.888], [3.008, 5.994, 22.259], [0.496, 4.206, 23.639], [2.346, 7.272, 18.115], [8.367, 9.361, 22.605], [9.88, 2.241, 23.926], [9.094, 9.129, 18.529], [10.335, 5.97, 20.572], [7.622, 9.852, 17.179], [7.364, 0.655, 22.602], [3.65, 5.601, 18.351], [9.901, 6.032, 23.979], [10.605, 9.344, 19.939], [5.381, 9.21, 21.821], [0.408, 4.485, 13.738], [5.038, 6.561, 21.259], [3.926, 7.585, 23.32], [4.292, 0.842, 22.506], [6.819, 3.793, 18.102], [7.556, 9.825, 20.375], [0.996, 7.641, 16.647], [5.188, 9.379, 18.767], [4.263, 6.102, 16.421], [0.672, 11.091, 23.532], [1.064, 6.885, 11.059], [9.427, 6.917, 14.716], [10.276, 7.39, 18.327], [5.72, 3.908, 15.164], [5.04, 0.467, 12.889], [0.413, 6.365, 13.78], [1.917, 9.518, 14.401], [3.354, 4.746, 14.401], [9.156, 2.442, 13.37], [1.776, 2.521, 20.416], [1.01, 11.062, 16.823], [8.051, 4.709, 14.042], [1.657, 4.39, 18.327], [3.635, 10.351, 19.123], [6.096, 0.954, 14.677], [0.834, 3.814, 10.913], [9.437, 4.307, 11.931], [6.762, 1.454, 18.971], [0.788, 0.531, 14.644], [2.334, 9.392, 16.271], [2.141, 6.364, 12.524], [5.793, 10.048, 16.586]]}, "run_times": ["melt and quench of 2 cells with the learned potential PET-MAD, 64 runs (166 atoms): 2,570 to 5,156 s each on 4 vCPUs (AMD EPYC, Intel Xeon).", "r²SCAN relaxation, 128 runs (166 atoms): 388 to 4,850 s each on 16 vCPUs (AMD EPYC, Intel Xeon).", "HSE06 single point, 4 runs (166 atoms): 879 to 1,239 s each on 16 vCPUs (AMD EPYC, Intel Xeon)."]}